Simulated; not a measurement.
{"formula": "Ac2MgSnS6", "space_group": "P2_1/c", "property": "electric field gradients and quadrupole couplings", "method": {"name": "r²SCAN", "program": "dft", "known_error": "In our tests on 74 crystals, 83 quadrupole couplings of various elements lay typically 10% from the measured ones, and within 25% four times in five, though small ones can be far off."}, "notes": ["The gradients are for atoms at rest. Vzz is the tensor's principal value of largest size. A coupling is the size of eQVzz/h, for the isotope's tabulated quadrupole moment Q (Stone, IAEA, INDC(NDS)-0833, 2021). A site's number counts its element's sites in the structure's order.", "Spin–orbit coupling is left out, which can move the gradients at and beside Sn. In our tests it moved some heavy elements' by next to nothing, and Bi's in Bi₂Se₃ by over half.", "We haven't compared a gradient at Ac with measurement, so the known error doesn't cover it.", "The remaining notes are on the crystal's structure and ground state.", "The gap in r²SCAN is typically 20 to 30% too narrow, by our tests."], "values": {"sites": {"Mg": {"Vzz_1e21_V_per_m2": 0.87, "asymmetry": 0.16, "Vzz_axis": "at 87° to its shortest bond (to S)", "isotope": "25Mg", "quadrupole_coupling_size_MHz": 4.19, "highest_NQR_line_MHz": 1.25}, "Ac": {"Vzz_1e21_V_per_m2": -13.3, "asymmetry": 0.32}, "Sn": {"Vzz_1e21_V_per_m2": 6.14, "asymmetry": 0.18}, "S1": {"Vzz_1e21_V_per_m2": 9.24, "asymmetry": 0.14, "isotope": "33S", "quadrupole_coupling_size_MHz": 15.5, "highest_NQR_line_MHz": 7.78}, "S2": {"Vzz_1e21_V_per_m2": 8.41, "asymmetry": 0.35, "isotope": "33S", "quadrupole_coupling_size_MHz": 14.1, "highest_NQR_line_MHz": 7.2}, "S3": {"Vzz_1e21_V_per_m2": 9.47, "asymmetry": 0.31, "isotope": "33S", "quadrupole_coupling_size_MHz": 15.9, "highest_NQR_line_MHz": 8.07}}}, "structure": {"cell": {"a": 6.738, "b": 7.315, "c": 11.829, "beta": 124.62}, "sites": [["Mg", "2a", 0, 0, 0], ["Ac", "4e", 0.2207, 0.0918, 0.7508], ["Sn", "2d", 0.5, 0, 0.5], ["S", "4e", 0.1389, 0.1864, 0.4499], ["S", "4e", 0.2645, 0.6932, 0.4508], ["S", "4e", 0.3532, 0.018, 0.2503]], "relaxed_in": "r²SCAN", "starting_structure": "a calculated one from the Alexandria database"}, "ground_state": {"method": "r²SCAN", "program": "dft", "energy_above_hull_meV_per_atom": 10, "magnetic_order": "none"}, "run_times": {"this_property": ["r²SCAN single point with electric field gradients (20 atoms, 90 k-points): 13 s on 16 vCPUs (AMD EPYC)."]}}